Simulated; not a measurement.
{"formula": "Ti5As3", "space_group": "Pnma", "property": "relaxed structure and formation energy", "method": {"name": "r²SCAN", "program": "dft", "known_error": "On compounds other than oxides and halides in our tests, it missed measured formation enthalpies by 0.06 eV per atom and volumes by 1.6% on average. Its competing phases and elements may have used any of our builds. Put on one zero, their energies agreed within 0.13 meV per atom in nine of ten, but about one magnetic run in fifty ended in another state."}, "notes": ["A learned potential took the relaxation's first steps, and DFT finished it. No distortion of lower symmetry was looked for, except any that an order of spins or orbitals brings, so the crystal may be unstable against one.", "The hull is built from a list of measured and predicted phases of these elements, in the same method. Most of those were relaxed by a learned potential and then loosely by DFT, which in a few left the potential's cell as it was.", "In our tests the cohesive energies of 22 transition metals missed by 0.4 eV per atom on average, and a compound carries its elements' errors in proportion.", "The states at the Fermi level are averaged over about 0.1 eV.", "A label such as Ti1 counts that element's sites, in the structure's order.", "The formation energy is relative to ω-Ti (lower in r²SCAN than its usual form) and black As (not its usual form)."], "caution": "Some of these results are doubtful; see the notes after them.", "values": {"formation_energy_eV_per_atom": -0.978, "energy_above_hull_meV_per_atom": 24, "cohesive_energy_eV_per_atom": 4.98, "band_gap_eV": 0.0, "states_at_fermi_level_per_eV_per_atom": 0.72, "unenhanced_sommerfeld_coefficient_mJ_per_K2_per_mol_of_atoms": 1.69, "density_g_per_cm3": 6.03, "volume_Å3_per_atom": 15.97, "magnetic_order": "none", "dimensions_of_bonding": 3, "is_polar": false, "nearest_neighbours_Å": {"Ti–As": 2.48}, "neighbours": {"Ti1": "5 As (1 at 2.61, 2 at 2.63 and 2 at 2.64 Å) and 8 Ti at 2.77 to 3.25 Å", "Ti2": "6 As at 2.52 to 2.96 Å and 8 Ti at 2.82 to 3.49 Å [TiAs₆ octahedron, uneven bonds, angles 79 to 101°]", "Ti3": "5 As (1 at 2.48, 2 at 2.62 and 2 at 2.78 Å) and 8 Ti at 2.89 to 3.49 Å", "Ti4": "5 As at 2.50 to 2.80 Å and 8 Ti at 2.77 to 3.36 Å", "As1": "8 Ti (7 at 2.48 to 2.61 and 1 at 2.96 Å)", "As2": "9 Ti at 2.62 to 2.80 Å"}, "lowest_mixture_of_other_formulas": [{"formula": "Ti12As7", "space_group": "P-6", "share_of_atoms": 0.792, "formation_energy_eV_per_atom": -0.997, "structure_is_from": "our own calculations"}, {"formula": "Ti3As2", "space_group": "Pnma", "share_of_atoms": 0.208, "formation_energy_eV_per_atom": -1.021, "structure_is_by_analogy": true}], "energy_above_that_mixture_meV_per_atom": 24}, "structure": {"cell": {"a": 9.805, "b": 7.736, "c": 6.737}, "sites": [["Ti", "4c", 0.0018, 0.25, 0.0297], ["Ti", "4c", 0.2311, 0.25, 0.3303], ["Ti", "4c", 0.2904, 0.25, 0.8417], ["Ti", "8d", 0.061, 0.052, 0.699], ["As", "4c", 0.4812, 0.25, 0.0837], ["As", "8d", 0.175, 0.5095, 0.0719]], "relaxed_in": "r²SCAN", "before_relaxation": {"source": "a calculated one from the Materials Project", "space_group": "Pnma", "cell": {"a": 9.821, "b": 7.736, "c": 6.745}, "sites": [["Ti", "4c", 0.0018, 0.25, 0.0293], ["Ti", "4c", 0.2309, 0.25, 0.3306], ["Ti", "4c", 0.2905, 0.25, 0.8419], ["Ti", "8d", 0.0612, 0.0523, 0.699], ["As", "4c", 0.481, 0.25, 0.0841], ["As", "8d", 0.1749, 0.5095, 0.072]]}}, "notes_on_the_results": {"notes": ["Through its 5 to 6 As, each Ti shares faces with 1 to 5 Ti, edges with 6 to 11 Ti, and corners with 14 to 17 Ti (Ti–As–Ti 73 to 152°).", "Learned potentials relaxed some other structures of this formula and put them higher, and DFT didn't calculate them, so one may still be lower. The nearest is in space group P6_3/mcm, and is estimated to lie about 20 meV per atom higher.", "The relaxed crystal is itself among the listed phases, one from the Materials Project, and the Materials Project or the COD lists a sample in its space group.", "No lower state came from starting with parallel or opposed spins."]}, "run_times": {"relaxation_and_ground_state": ["The learned potential PET-MAD, first guess at the structure, which DFT may not use (32 atoms): 22 s on 4 vCPUs (AMD EPYC).", "r²SCAN single point, 14 runs: from 14 s (32 atoms, 72 k-points, light settings) to 93 s (64 atoms, 36 k-points, spin-polarised, light settings) on 16 vCPUs (AMD EPYC), summing to 11 min.", "r²SCAN relaxation (32 atoms, 72 k-points, 7 steps): 53 s on 16 vCPUs (AMD EPYC).", "r²SCAN single point with band energies (32 atoms, 96 k-points, bands at 114 k-points): 74 s on 16 vCPUs (AMD EPYC).", "Together these used 3.5 vCPU-hours."]}}